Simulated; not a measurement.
{"formula": "NbVW2", "space_group": "F-43m", "property": "orbital make-up of the electronic states", "method": {"name": "r²SCAN, with Löwdin's projections of the states", "program": "our DFT code", "known_error": "In our tests on 61 crystals, our DFT code and VASP agreed within 0.05 eV on a centre and 1 point on a share nine times in ten, but another choice of orbitals often changes a share by 10 to 60% of itself, and typically moves a centre by 0.1 eV, or by 0.3 for an early metal's d and 0.7 for a metal's p."}, "notes": ["Our DFT code projects the states on free atoms' orbitals, made orthogonal by Löwdin's method, and our own script averages over energy, so counts and shares are approximate.", "A shell's centre is the mean energy of the middle 80% of its filled states, over all its element's atoms, and its marks are the means around their 10% and 90% points. Its count includes its share of the bonds, so a formally empty shell has one too.", "Energies are from the Fermi level, and states are counted down to −17 eV. A shell may have gaps between its marks, so its centre is a mean and needn't be a level. Weight in a distant band can pull a mark far out, and the centre too.", "Densities of states are of both spins, and are converged to about 5%, except beside narrow peaks and in dips. Those at the Fermi level are averaged over about 0.1 eV, so beside a steep edge they take in its tail.", "The rest of the states lies in shells that aren't named, such as most elements' outer s, or in no orbital, as between the atoms. Most metals' empty p shells aren't projected on, so their neighbours' counts and shares take in part of that weight.", "These states are calculated without spin–orbit coupling, which would split W 5d."], "structure": {"cell": {"a": 6.308}, "sites": [["Nb", "4a", 0, 0, 0], ["V", "4c", 0.25, 0.25, 0.25], ["W", "4b", 0.5, 0.5, 0.5], ["W", "4d", 0.75, 0.75, 0.75]], "relaxed_in": "r²SCAN", "starting_structure": "a calculated one from the Open Quantum Materials Database"}, "values": {"filled_shells": {"Nb 4d": {"electrons_per_atom": 4.4, "centre_eV": -2.12, "lower_mark_eV": -4.3, "upper_mark_eV": -0.4}, "V 3d": {"electrons_per_atom": 3.9, "centre_eV": -1.34, "lower_mark_eV": -3.6, "upper_mark_eV": -0.2}, "W 5d": {"electrons_per_atom": 5.0, "centre_eV": -2.3, "lower_mark_eV": -4.0, "upper_mark_eV": -0.6}}, "states_at_the_fermi_level_per_eV_per_atom": 0.82, "mean_states_per_eV_per_atom_in_ranges_from_the_fermi_level": {"−1.5 to 0 eV": 1.32, "−0.3 to 0 eV": 1.06, "0 to 0.3 eV": 0.57, "0 to 1.5 eV": 0.47}, "shares_at_the_fermi_level_percent": {"V 3d": 37, "W 5d": 27, "Nb 4d": 21, "the rest": 15}, "states_at_the_fermi_level_per_eV_per_atom_of_its_element": {"Nb 4d": 0.7, "V 3d": 1.21, "W 5d": 0.44}}, "ground_state": {"method": "r²SCAN", "program": "our DFT code", "energy_above_hull_meV_per_atom": 30, "magnetic_order": "none"}, "notes_on_the_results": {"notes": ["Within 1.5 eV of the Fermi level the density of states, per eV and atom and averaged over about 0.1 eV, is highest (1.62) at −0.75 eV. It stays above half of that from −1.53 to +0.03 eV, which reaches beyond those 1.5 eV. Within 1.5 eV of the Fermi level it is lowest (0.34) at +0.70 eV."]}, "run_times": {"this_property": ["Our DFT code, r²SCAN single point with density of states (4 atoms, 10×10×10 k-mesh, 18×18×18 k-mesh for the density of states): 11 s on 4 vCPUs (AMD EPYC)."]}}